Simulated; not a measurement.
{"material": "amorphous B₆₃H₃₀N₇ at 1.746 g/cm³", "family": "covalent amorphous films", "design": {"base": "B", "second": "H", "second_percent": 30, "third": "N", "third_percent": 7, "fourth": null, "fourth_percent": 0, "packing": 79}, "nominal_atomic_percent": {"B": 63.0, "H": 30.0, "N": 7.0}, "method": "One cell of this glass, which learned potentials quenched from the melt and DFT then relaxed. One cell's values scatter about the glass's. Springs hindered gas molecules from forming while it was hot, and where there is Si they also hinder any O from bonding to C or H. The density is an input. So fast a quench leaves far more dangling bonds than a real film has, and the composition may really crystallise or unmix. VASP then calculated the cells in r²SCAN+rVV10 at one k-point, without spin. A cell counts as relaxed if no force is over 0.15 eV/Å. A learned potential proposes how the ions follow a strain or a field, and directions in which it slides are pinned. That can leave one cell's modulus a fifth too high. The moduli are Voigt's averages, an upper bound. Neighbours are counted within 0.4 Å of the sum of their covalent radii but not across four-membered rings, and their means are over the atoms other than hydrogen. The mean bond length averages each kind of bond's median, and leaves out bonds to hydrogen. The formation energy is from the elements' crystals and molecules, whose runs had their own cutoff and k-meshes, with no correction. The electrons' responses are plain r²SCAN's. The spectrum is of independent electrons on a finer mesh, with the empty bands raised by HSE06's shift. The index is at 633 nm, from ε∞ in a finite field, with that spectrum's dispersion. A defect's absorption can pull a cell's index below √ε∞.", "check_against_measurements": {"summary": "Against measurements on deposited films, at their measured densities, this method's mean error, and its root-mean-square error in a change, were: Young's modulus 15% high and 31% (9 cases, and 4 with no value); index 31% high and 76% (10 cases, and 7 with no value); dielectric constant κ 4% low and 23% (13 cases, and 1 with no value). Over amorphous materials of all sorts, they were 1% high and 2% for 50 bond lengths, and 1% high and 13% for 53 coordination numbers. The index did no better than predicting no change. No formation energy or thermal conductivity was compared.", "properties": {"Young's modulus": {"bar": "missed, with an error in a change of 31%, against a bar of 22% and 143% for predicting no change", "least_change_taken_as_resolved": "37%"}, "dielectric constant κ": {"bar": "missed, with an error in a change of 23%, against a bar of 15% and 40% for predicting no change", "least_change_taken_as_resolved": "27%"}, "mean bond length": {"bar": "missed, with an error in a change of 2.7% among films, against a bar of 2% and 22% for predicting no change", "least_change_taken_as_resolved": "4%"}, "mean coordination number": {"bar": "missed, with an error in a change of 13% (15% among films), against a bar of 10% and 69% for predicting no change", "least_change_taken_as_resolved": "17%"}}, "failed": {"refractive index": "an error in a change of 76%, against a bar of 3.5% and 18% for predicting no change"}}, "atoms_in_the_cell": {"B": 82, "H": 39, "N": 9}, "density_g_per_cm3": 1.746, "youngs_modulus_gpa": 137.048, "mean_coordination": 5.505, "mean_bond_length_angstrom": 1.742, "formation_energy_ev_per_atom": -0.074, "pressure_gpa": 3.706, "bulk_modulus_gpa": 88.861, "shear_modulus_gpa": 55.13, "hse06_gap_between_levels_at_gamma_ev": 1.034, "failures": ["It gave no response to a field. Its ε∞ was very uneven or far too large, as a level in the gap can make it, and is left out."], "structure_from_the_learned_potential": {"cubic_cell_side_angstrom": 10.001, "positions_angstrom": {"B": [[5.664, 9.51, 4.869], [2.654, 7.38, 6.954], [5.262, 7.887, 7.715], [3.651, 9.46, 2.574], [4.335, 5.532, 9.041], [1.4, 2.684, 5.87], [9.886, 8.821, 6.64], [3.927, 8.093, 0.386], [7.37, 0.166, 4.583], [2.95, 7.885, 5.292], [5.188, 6.928, 3.416], [5.858, 6.647, 4.957], [6.979, 3.243, 9.337], [7.738, 0.456, 0.379], [3.905, 5.917, 3.03], [6.392, 7.512, 9.034], [8.46, 8.817, 4.719], [5.236, 8.783, 9.324], [4.407, 2.043, 3.625], [7.47, 7.328, 5.086], [8.255, 7.763, 3.293], [7.66, 8.83, 1.868], [5.599, 7.559, 0.631], [8.002, 4.625, 8.889], [4.985, 8.666, 3.293], [2.348, 6.485, 3.321], [1.144, 9.924, 7.399], [4.807, 2.029, 6.531], [7.696, 2.746, 2.107], [6.415, 9.649, 3.004], [5.584, 6.241, 8.081], [8.298, 9.051, 7.377], [3.714, 3.615, 4.319], [9.057, 0.052, 1.845], [7.246, 8.998, 5.913], [9.664, 4.336, 8.808], [5.886, 6.034, 9.823], [9.32, 7.53, 7.812], [8.509, 9.961, 8.922], [2.992, 2.612, 6.927], [0.168, 2.157, 0.584], [0.409, 3.813, 0.269], [2.27, 5.184, 1.372], [0.183, 6.563, 2.049], [7.021, 4.842, 0.255], [9.474, 0.316, 7.504], [2.242, 8.837, 8.025], [3.244, 0.752, 3.657], [8.507, 3.093, 8.307], [3.721, 8.255, 8.587], [1.963, 1.145, 6.384], [3.913, 6.705, 7.841], [1.662, 1.489, 4.441], [2.782, 2.385, 3.242], [4.243, 3.604, 6.077], [7.195, 1.94, 0.612], [3.155, 6.8, 9.417], [2.849, 0.301, 5.215], [8.941, 5.008, 0.406], [2.606, 3.938, 5.765], [9.336, 3.414, 1.706], [4.323, 6.327, 0.572], [5.181, 2.668, 4.997], [6.477, 3.406, 1.049], [6.172, 7.85, 2.235], [9.026, 7.4, 9.927], [1.883, 3.316, 4.346], [6.884, 6.615, 3.484], [0.511, 7.744, 4.28], [8.456, 8.97, 0.363], [1.015, 7.941, 7.583], [8.737, 1.667, 1.305], [2.979, 0.286, 8.051], [0.069, 2.694, 8.974], [7.715, 4.427, 1.783], [8.688, 1.735, 9.465], [8.17, 9.552, 3.221], [5.819, 8.084, 6.064], [4.605, 0.861, 5.1], [3.616, 0.88, 6.629], [4.642, 7.924, 4.819], [8.002, 8.134, 8.822]], "H": [[3.048, 0.904, 9.059], [7.458, 2.429, 3.215], [2.448, 3.815, 9.868], [8.246, 2.858, 7.18], [0.171, 9.66, 1.737], [0.323, 5.037, 8.126], [9.073, 6.506, 7.296], [9.215, 1.252, 6.843], [0.922, 2.251, 8.315], [2.854, 2.886, 8.071], [2.415, 9.484, 0.919], [8.334, 5.106, 3.69], [6.059, 3.015, 8.636], [9.948, 3.662, 2.688], [4.293, 4.491, 1.483], [7.548, 1.296, 4.866], [6.008, 0.577, 2.401], [4.766, 4.507, 6.603], [0.658, 1.029, 3.999], [5.329, 3.36, 1.325], [6.296, 3.018, 4.802], [5.689, 5.586, 5.436], [5.143, 2.053, 2.719], [1.994, 6.626, 9.553], [1.116, 1.516, 0.885], [2.479, 9.145, 5.343], [8.19, 6.555, 5.628], [0.32, 2.998, 6.236], [6.15, 5.575, 7.307], [1.112, 4.046, 3.837], [4.152, 4.663, 3.756], [6.848, 4.517, 3.673], [4.061, 4.381, 8.997], [2.286, 5.024, 6.112], [1.496, 6.773, 7.107], [5.67, 1.902, 7.324], [7.714, 5.344, 8.013], [5.511, 9.927, 9.467], [2.531, 2.574, 2.104]], "N": [[9.651, 7.241, 3.174], [9.832, 8.611, 5.186], [1.781, 4.256, 0.488], [3.767, 5.354, 1.623], [1.515, 6.071, 2.212], [9.437, 6.391, 0.764], [3.223, 9.027, 1.328], [7.455, 5.172, 3.164], [1.902, 7.366, 4.328]]}}, "structure_relaxed_by_dft": {"cubic_cell_side_angstrom": 10.001, "positions_angstrom": {"B": [[5.663, 9.543, 4.874], [2.452, 7.14, 7.606], [5.263, 7.953, 7.746], [3.659, 9.497, 2.577], [4.43, 5.519, 9.049], [1.322, 2.46, 5.722], [9.949, 8.807, 6.649], [3.877, 8.14, 0.384], [7.41, 0.188, 4.563], [2.985, 8.061, 4.949], [5.161, 6.938, 3.448], [5.864, 6.662, 4.983], [6.926, 3.381, 9.261], [7.741, 0.551, 0.218], [3.927, 5.863, 3.073], [6.4, 7.592, 9.077], [8.504, 8.846, 4.755], [5.212, 8.842, 9.356], [4.482, 2.104, 3.634], [7.499, 7.319, 5.061], [8.288, 7.729, 3.363], [7.562, 8.633, 1.958], [5.558, 7.615, 0.63], [8.031, 4.667, 8.851], [4.958, 8.73, 3.355], [2.364, 6.402, 3.356], [1.148, 9.949, 7.585], [4.904, 2.006, 6.579], [7.644, 2.753, 2.032], [6.396, 9.66, 3.039], [5.649, 6.286, 8.094], [8.303, 9.041, 7.354], [3.736, 3.585, 4.353], [8.754, 0.077, 1.743], [7.252, 9.025, 5.923], [9.681, 4.337, 8.821], [5.922, 6.081, 9.847], [9.258, 7.54, 7.839], [8.5, 0.005, 8.822], [3.139, 2.576, 7.035], [0.188, 2.131, 0.574], [0.42, 3.797, 0.282], [2.295, 5.153, 1.391], [0.209, 6.563, 2.051], [7.064, 4.911, 0.249], [9.501, 0.301, 7.458], [2.163, 8.751, 8.164], [3.238, 0.794, 3.647], [8.48, 3.098, 8.324], [3.733, 8.295, 8.619], [2.039, 1.208, 6.648], [3.983, 6.718, 7.837], [1.702, 1.531, 4.114], [2.89, 2.424, 3.156], [4.249, 3.584, 6.155], [7.144, 1.999, 0.479], [3.191, 6.767, 9.396], [2.818, 0.446, 5.236], [8.967, 4.999, 0.393], [2.626, 3.835, 5.781], [9.319, 3.387, 1.681], [4.332, 6.314, 0.583], [5.252, 2.628, 5.05], [6.456, 3.451, 0.958], [6.01, 7.916, 2.262], [9.018, 7.356, 9.869], [1.877, 3.272, 4.341], [6.904, 6.628, 3.496], [0.526, 7.758, 4.278], [8.46, 8.944, 0.484], [0.939, 7.859, 7.693], [8.698, 1.659, 1.241], [2.844, 0.297, 8.066], [0.092, 2.707, 8.951], [7.71, 4.427, 1.763], [8.78, 1.698, 9.429], [8.169, 9.517, 3.222], [5.794, 8.179, 6.123], [4.674, 0.913, 5.142], [3.639, 0.88, 6.709], [4.66, 7.958, 4.84], [8.007, 8.193, 8.838]], "H": [[2.943, 0.863, 9.113], [7.396, 2.421, 3.137], [2.476, 3.722, 9.943], [8.241, 2.852, 7.188], [9.648, 9.329, 1.067], [0.346, 5.033, 8.131], [9.014, 6.531, 7.29], [9.269, 1.23, 6.776], [0.933, 2.319, 8.243], [2.959, 2.901, 8.159], [2.314, 9.46, 0.995], [8.319, 5.087, 3.684], [5.99, 3.256, 8.556], [9.89, 3.529, 2.71], [4.311, 4.468, 1.469], [7.587, 1.321, 4.846], [6.084, 0.567, 2.35], [4.732, 4.498, 6.705], [0.705, 1.033, 3.692], [5.302, 3.36, 1.211], [6.364, 3.028, 4.883], [5.666, 5.6, 5.45], [5.238, 2.15, 2.742], [2.041, 6.502, 9.561], [1.132, 1.495, 0.928], [2.449, 9.19, 5.429], [8.236, 6.546, 5.587], [0.202, 2.775, 5.967], [6.228, 5.668, 7.29], [1.116, 4.048, 3.877], [4.196, 4.676, 3.829], [6.818, 4.517, 3.657], [4.132, 4.376, 9.0], [2.22, 4.894, 6.149], [1.328, 6.577, 7.315], [5.815, 1.835, 7.316], [7.773, 5.393, 7.979], [5.443, 9.994, 9.48], [2.758, 2.683, 2.013]], "N": [[9.679, 7.25, 3.187], [9.885, 8.633, 5.204], [1.805, 4.239, 0.499], [3.786, 5.333, 1.632], [1.528, 6.036, 2.239], [9.484, 6.397, 0.752], [3.154, 9.014, 1.36], [7.439, 5.17, 3.16], [1.921, 7.37, 4.342]]}}, "run_times": ["melt and quenches on learned NEPs in LAMMPS, and an anneal on PET-MAD-S 1.6, 6 runs (126 to 130 atoms): 8,192 to 8,507 s each on 4 vCPUs (AMD EPYC).", "r²SCAN+rVV10 relaxation in VASP, 6 runs (126 to 130 atoms): 447 to 1,409 s each on 16 vCPUs (AMD EPYC, Intel Xeon).", "r²SCAN response to a field in VASP, 4 runs (126 to 130 atoms): 470 to 2,023 s each on 16 vCPUs (AMD EPYC, Intel Xeon).", "r²SCAN response to a field in VASP (again, by damped steps, as the Born charges had missed their sum rule) (126 atoms): 1,553 s on 16 vCPUs (Intel Xeon).", "r²SCAN+rVV10 force constants in VASP, 4 runs (126 to 130 atoms): 646 to 1,142 s each on 16 vCPUs (AMD EPYC).", "r²SCAN+rVV10 elastic constants in VASP, 5 runs (126 to 130 atoms): 788 to 1,677 s each on 16 vCPUs (AMD EPYC, Intel Xeon).", "HSE06 levels in VASP, 4 runs (126 to 130 atoms): 81 to 158 s each on 16 vCPUs (AMD EPYC).", "r²SCAN optical spectrum in VASP, 4 runs (126 to 130 atoms): 229 to 613 s each on 16 vCPUs (AMD EPYC, Intel Xeon).", "r²SCAN+rVV10 elastic constants in VASP, with no result: 1,507 s on 16 vCPUs (AMD EPYC)."]}